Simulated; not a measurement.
{"formula": "Al3RhS6", "space_group": "R-3", "property": "band gap", "method": {"name": "HSE06, without phonons or spin–orbit coupling, but for the values that name the coupling", "program": "dft", "known_error": "In our tests on 13 compounds of Ru, Rh or Os without moments, to which it gave under 2.3 eV, HSE06's gap was always wider than the measured one, by 0.35 eV on average."}, "notes": ["HSE06's band edges were sought on its k-mesh, at points where the ground state's bands lie at or near their edges, and where its own levels pointed to a narrower gap. So a place that symmetry doesn't fix is usually taken from those bands, and is only rough.", "Coordinates of k are in the reciprocal axes of the conventional cell."], "values": {"band_gap_eV": 1.94, "gap_type": "indirect", "valence_top_at": "Γ", "conduction_bottom_at": "near k = (0.37, −0.23, 1.17)", "least_direct_gap_eV": 2.19, "least_direct_gap_at": "near k = (0.37, −0.23, 1.17)", "band_gap_with_spin_orbit_eV": 1.95}, "structure": {"cell": {"a": 6.007, "c": 16.823}, "sites": [["Al", "3a", 0, 0, 0], ["Al", "6c", 0, 0, 0.3194], ["Rh", "3b", 0, 0, 0.5], ["S", "18f", 0.0122, 0.3204, 0.5883]], "relaxed_in": "r²SCAN", "starting_structure": "a calculated one from the Alexandria database"}, "ground_state": {"method": "r²SCAN", "program": "dft", "energy_above_hull_meV_per_atom": 81, "band_gap_eV": 1.27, "magnetic_order": "none"}, "notes_on_the_results": {"notes": ["The gap with spin–orbit coupling is HSE06's, plus the 0.01 eV that the coupling adds to the gap in r²SCAN on this structure."]}, "run_times": {"this_property": ["HSE06 single point with band energies (10 atoms, 98 k-points, bands at 5 k-points): 20 s on 16 vCPUs (AMD EPYC).", "r²SCAN+SOC single point with band energies (10 atoms, 4×4×4 k-mesh, with a search for the band edges over many further k-points): 6 s on 16 vCPUs (AMD EPYC).", "Together these used 6.9 vCPU-minutes.", "Of these, the runs added for a study of the band edges with spin–orbit coupling (methods run: r²SCAN+SOC) used 96 vCPU-seconds.", "A calculation may also rest on runs that weren't added for it."]}}